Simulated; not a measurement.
{"formula": "SnWO4", "space_group": "Pnna", "property": "vacancy", "of": {"defect": "Sn vacancy", "charge": 0}, "method": {"name": "r²SCAN supercell, relaxed in a fixed cell", "program": "dft", "known_error": "In 25 pure metals the vacancy's energy was 0.3 eV from the measured one on average and up to 1.1 eV off, and five vacancies other than O's in compounds with a gap were 0.2 to 1.1 eV too low; no alloy or metallic compound was checked, and of magnetic compounds only two oxides, whose O vacancies were 0.3 and 0.9 eV too high."}, "notes": ["It is in a supercell of 96 atoms that repeats every 11.3 Å.", "Only the neutral defect was calculated, though in a crystal with a gap a charged one may cost less.", "The values leave out spin–orbit coupling.", "The remaining notes are on the crystal's structure and ground state.", "The gap in r²SCAN is typically 20 to 30% too narrow, by our tests."], "caution": "Some of these results are doubtful; see the notes after them.", "structure": {"cell": {"a": 5.629, "b": 11.713, "c": 5.018}, "sites": [["Sn", "4c", 0.25, 0, 0.2132], ["W", "4d", 0.6616, 0.25, 0.25], ["O", "8e", 0.0965, 0.1049, 0.8988], ["O", "8e", 0.1311, 0.7036, 0.999]], "relaxed_in": "r²SCAN", "starting_structure": "a measured one from the Crystallography Open Database"}, "values": {"formation_energy_with_its_atom_put_in_its_element_eV": 3.12, "the_same_with_no_atom_moved_eV": 4.92, "element_as": "grey Sn (space group Fd-3m)", "change_of_net_moment_muB": 0.0}, "ground_state": {"method": "r²SCAN", "program": "dft", "energy_above_hull_meV_per_atom": 2, "magnetic_order": "none"}, "notes_on_the_results": {"notes": ["Relaxing moves the nearest atoms: 4 O by 0.10 Å outwards.", "The crystal's gap in r²SCAN is 1.54 eV, and the vacancy leaves 2.0 empty states in it, about 0.6 eV above the valence band.", "Many real oxides, nitrides and halides trap a hole on one or two anions beside a cation's vacancy, and a functional without exact exchange tends to spread it. So such a vacancy's empty levels may lie much deeper in the gap, and nothing here shows that it is a shallow acceptor.", "One Sn lies 8.0 Å away, about as far as the supercell reaches, yet its bond to one O, which is 7.2 Å from the defect, goes from 2.37 to 2.19 Å. So the distortion may be that of the defect and its copies together, and a lone one's may differ. A learned potential (PET-OMat) gave DFT its first guess, and found no other low minimum by pushing the atoms around this vacancy. Three further starting structures for DFT had a new bond between two of the vacancy's anions. Those gave no clearly lower form. Also relaxed: the same site from a starting structure with bonded anions, 2.40 eV higher (its largest move is O's 1.07 Å and its shortest new contact is O–O at 1.44 Å); the same site from a starting structure with bonded anions, 3.44 eV higher (its largest move is O's 0.83 Å and its shortest new contact is O–O at 1.51 Å).", "The crystal lies above a mixture that has elemental Sn, so Sn's chemical potential in it may be above the element's, which would raise the energy by as much."]}, "run_times": {"this_property": ["The learned potential PET-OMat, relaxations of a supercell with a vacancy (95 atoms, 1 defect position): 3.6 min on 16 vCPUs (AMD EPYC).", "r²SCAN relaxation in a fixed cell, 7 runs (6 k-points): from 56 s (96 atoms, 6 steps) to 3.3 min (95 atoms, spin-polarised, 8 steps) on 16 vCPUs (AMD EPYC), summing to 13 min.", "r²SCAN single point, 10 runs (95 atoms, spin-polarised): from 60 s (6 k-points) to 3.2 min (3×3×3 k-mesh) on 16 vCPUs (AMD EPYC), summing to 15 min.", "r²SCAN single point, 2 runs (24 atoms): 13 s (24 k-points) and 24 s (108 k-points) on 4 vCPUs (AMD EPYC).", "Together these used 8.4 vCPU-hours.", "Its runs, timed or not, include those on the perfect crystal, but not any shared ones behind its element's energy."]}}